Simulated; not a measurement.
{"formula": "ZnGeN2", "space_group": "Pna2_1", "property": "relaxed structure and ground state", "method": {"name": "rev-vdW-DF2", "program": "VASP 6.6.1", "in_general": "The crystal is relaxed with density functional theory in VASP, a plane-wave PAW code, using rev-vdW-DF2, a nonlocal van der Waals functional, with spin. DFT starts from a learned potential's guess (PET-MAD or PET-OMat) where that lies near the starting structure, and from the starting structure too where the guess goes far. A few collinear magnetic orders are tried wherever a moment survives, and the relaxation keeps the starting symmetry unless such an order lowers it. All this is at 0 K, for perfectly ordered crystals, without zero-point energy, spin–orbit coupling or a Hubbard U. VASP gives the energies, forces and stresses, and our own optimiser moves the atoms and the cell, with the stress corrected for the finite cutoff."}, "values": {"volume_Å3_per_atom": 11.54, "density_g_per_cm3": 5.97, "formation_energy_eV_per_atom": -0.292, "band_gap_eV": 1.74, "least_direct_gap_eV": 1.74, "magnetic_order": "none"}, "structure": {"cell": {"a": 5.478, "b": 6.453, "c": 5.223}, "sites": [["Zn", "4a", 0.0839, 0.1247, 0], ["Ge", "4a", 0.0769, 0.6254, 0.0003], ["N", "4a", 0.0669, 0.6109, 0.3596], ["N", "4a", 0.0972, 0.1394, 0.3913]], "relaxed_in": "rev-vdW-DF2", "starting_structure": "a measured one from the Crystallography Open Database", "before_relaxation": {"space_group": "Pna2_1", "cell": {"a": 5.454, "b": 6.441, "c": 5.194}, "sites": [["Zn", "4a", 0.083, 0.12, 0], ["Ge", "4a", 0.083, 0.625, 0], ["N", "4a", 0.07, 0.615, 0.365], ["N", "4a", 0.095, 0.14, 0.385]]}}, "measured": ["Measured at an unlisted temperature: a = 5.454 Å, b = 6.441 Å and c = 5.194 Å (Wintenberger et al., Materials Research Bulletin 8, 1049, 1973; COD 1528213). The relaxed volume is 1.2% larger. In the measured cell, the relaxed fractional coordinates put every atom within 0.05 Å of its measured place."], "notes_on_the_results": {"notes": ["Relaxed ZnGeN₂: space group Pna2_1, 16 atoms in the primitive cell, 11.54 Å³ per atom, 5.97 g/cm³", "Neighbours: Zn has 4 N (1 at 2.03 and 3 at 2.05 Å) [ZnN₄ tetrahedron, angles 107 to 114°]. Ge has 4 N (1 at 1.87 and 3 at 1.88 Å) [GeN₄ tetrahedron]. N1 has 2 Ge at 1.87 and 1.88 Å and 2 Zn at 2.03 and 2.05 Å. N2 has 2 Ge at 1.88 Å and 2 Zn at 2.05 Å. The shortest Zn–Ge distance is 3.15 Å, Ge–Ge 3.18 Å and Zn–Zn 3.18 Å.", "Formation energy: −0.292 eV per atom, from hcp Zn (space group P6_3/mmc), Ge (space group Fd-3m) and N₂ molecules.", "Magnetism: no moments survive from a start with parallel spins.", "Band gap (rev-vdW-DF2): 1.74 eV, direct, at Γ."]}, "run_times": {"this_calculation": ["VASP, rev-vdW-DF2 single point, 2 runs (16 atoms): 50 s (36 k-points, spin-polarised, light settings) and 96 s (120 k-points) on 32 vCPUs (AMD EPYC).", "The learned potential PET-OMat, finite-difference Hessian to precondition DFT's relaxation (16 atoms): 10 s on 4 vCPUs (AMD EPYC).", "VASP, rev-vdW-DF2 relaxation (16 atoms, 36 k-points, 3 steps): 2.4 min on 32 vCPUs (AMD EPYC).", "VASP, rev-vdW-DF2 single point with band energies (16 atoms, 54 k-points, bands at 97 k-points): 2.2 min on 32 vCPUs (AMD EPYC).", "Together these used 3.8 vCPU-hours."]}}